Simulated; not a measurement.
{"step": "cyclo[CCCHCHCH]* → CCHCHCHC*", "face": "ScSi(010)", "about": "Part of a network of reactions for the thermal atomic layer deposition of ScSi on itself. The slab was cut from the crystal at rev-vdW-DF2's lattice (a = 3.975, b = 9.870, c = 3.658 Å), and is 7.6 Å thick, with its lowest 50% of atoms held and Sc and Si outermost. In rev-vdW-DF2 it had the lowest surface energy of 26 endings of 9 low-index faces that aren't polar, each in its smallest cell, at chemical potentials midway between those of the film's equilibria with its two neighbouring solids. In rev-vdW-DF2's tests of this slab with Cl, CO and an adatom, a finer k-mesh than the energies' moved an energy of adsorption by up to 0.01 eV (0.6%), a wider cell (where the site was the same) by 0.007 eV (0.3%), and more held layers by 0.02 eV (1.1%), where the percentages are of those energies' mean size. Its low work function can bring the program's warning of density in the vacuum, but 7.5 Å more vacuum moved the energies of HN(CH₃)₂, CH₃ and Br by at most 0.001 eV (0.1% of their binding).", "method": "Plane-wave PAW DFT in our DFT code. rev-vdW-DF2 made the structures and vibrations, from starts that learned potentials proposed, and r²SCAN+rVV10, optB88-vdW and RPBE are single points on those structures. optB88-vdW is close kin to rev-vdW-DF2, so their agreement shows little, and RPBE has no dispersion, so it binds large fragments too weakly. A star marks what is adsorbed. Each fragment is alone in its cell on a clean face, where a film that grows is crowded and rough. Energies are electronic, with no zero-point energy unless they say so. The slab is Sc32Si32, with its lowest 32 atoms held, in a cell of 1.16 nm² by 25 Å, with a dipole correction. Its k-mesh is 2×2 shifted for structures and 3×3 for energies, which are extrapolated from a Gaussian smearing of 0.2 eV. Each energy had a search for lower electronic states. rev-vdW-DF2's also tested for a magnet, and the other methods have spin only where it found one. Wavenumbers are with the slab held still, so by the reduced mass the stretch of a bond to one of its atoms is too low, by up to about half where that atom is much the lighter. Reactants and products are each at their lowest found, and apart, from runs that aren't among those timed here. Atoms count as bonded within 1.22 times the sum of their covalent radii plus 0.1 Å, and hollows of different stacking aren't told apart.", "search": "The learned potential PET-MAD began 18 scans and 40 guesses with the bonds half made, and refined the lowest, which it also tried at 24 other places. Another learned potential climbed from 32 copies of the lowest tops. DFT tried 1 of the lowest paths, and a lower one may exist. Moves between sites and conformers are taken to be faster than the step. One calculator jumped between all these structures, which is the likely cause of any warning on its trajectory's energy.", "known_errors": ["Against 15 barriers of small molecules on Ru, Rh, Ir and NiAl, derived from measurements (three are those of functionals that match molecular beams, one of them RPBE), the mean absolute error was 0.41 eV (46% of the mean size) in rev-vdW-DF2, 0.50 (55%) in r²SCAN+rVV10, 0.35 (39%) in optB88-vdW and 0.16 (18%) in RPBE. On average rev-vdW-DF2 put the 7 from the gas 0.56 eV (77%) too low, the 5 splittings on the surface 0.29 eV (31%) too low and the 3 recombinations 0.28 eV (22%) too high. In rev-vdW-DF2, 29 differences between them of over 0.2 eV (0.87 on average) were 58% off, and 86% had the right sign. So rev-vdW-DF2 missed our pass mark (0.2 eV and 25%, with differences under 50% off and 85% right in sign). RPBE met it. Trends between faces are barely tested. No measured case had a halogen, a precursor or a large ligand, or was on Mo or a silicide.", "A random 162 steps were searched again on PET-MAD alone, about three times as hard and from another seed. In rev-vdW-DF2 its top was over 0.1 eV lower (about 14% of a typical barrier) in 24, and that much higher in 11. Only 10 of the lower ones were converged saddles that lead to the products, and those were at most 0.5 eV lower.", "As a test of the program alone, VASP made r²SCAN+rVV10 single points on the same structures for 1099 steps of smaller fragments without spin. Its barriers differed from our DFT code's by a mean 0.004 eV (0.6% of their mean size), and by at most 0.03."], "outcome": "The top is a saddle that was converged on DFT's forces, with a negative curvature along its mode. DFT relaxations from its two sides gave the structures before and after it. Those could stop at 0.05 eV/Å, so either may be a shelf and no true minimum.", "top_above_the_reactants_eV": {"rev-vdW-DF2": 1.0, "r²SCAN+rVV10": 1.09, "optB88-vdW": 0.96, "RPBE": 1.06, "range": "0.13 eV, 13% of their mean size (0.13 eV without RPBE)"}, "reaction_energy_eV": {"rev-vdW-DF2": 0.48, "r²SCAN+rVV10": 0.57, "optB88-vdW": 0.45, "RPBE": 0.57, "range": "0.12 eV, 23% of their mean size (0.12 eV without RPBE)", "signs": "agree"}, "rates": {"about": "By transition-state theory, at kT/h over the highest in free energy of the top and the two sides, with no tunnelling, diffusion or count of equivalent paths. Where two fragments meet, a constant is per site, and is to be multiplied by both coverages. The adsorbate's atoms vibrate harmonically on a rigid slab, with imaginary modes and those under 50 cm⁻¹ raised to that, which understates the entropy of what is loosely bound.", "°C": [200, 300, 400], "forward": {"rev-vdW-DF2_zero_point_change_to_the_top_eV": -0.07, "rev-vdW-DF2_prefactor_over_the_top_at_300_°C_per_s": "6.2e+12", "log10_rate_constant_per_s": {"rev-vdW-DF2": [2.8, 4.6, 5.9], "r²SCAN+rVV10": [1.9, 3.8, 5.2], "optB88-vdW": [3.2, 4.9, 6.2], "RPBE": [2.2, 4.1, 5.4], "range": [1.3, 1.1, 1.0], "range_without_RPBE": [1.3, 1.1, 1.0]}}, "backward": {"rev-vdW-DF2_zero_point_change_to_the_top_eV": -0.04, "rev-vdW-DF2_prefactor_over_the_top_at_300_°C_per_s": "1.1e+13", "log10_rate_constant_per_s": {"rev-vdW-DF2": [7.9, 8.9, 9.5], "r²SCAN+rVV10": [7.9, 8.8, 9.5], "optB88-vdW": [7.9, 8.9, 9.5], "RPBE": [8.2, 9.1, 9.7], "range": [0.3, 0.3, 0.2], "range_without_RPBE": [0.0, 0.1, 0.0]}}}, "in_rev-vdW-DF2": {"apart": {"cyclo[CCCHCHCH]*": "C to 2 Sc and 1 Si (×2); C to 1 Sc (×2)", "CCHCHCHC*": "C to 2 Sc and 2 Si; C to 1 Sc (×2); C to 2 Sc and 1 Si"}, "along_the_path": {"before": {"eV_against_the_top_on_the_structures_mesh": -0.98, "parting_C1–C2_Å": 1.5, "bonded": "C to 2 Sc and 1 Si (×2); C to 1 Sc (×2)"}, "top": {"eV_against_the_top_on_the_structures_mesh": 0.0, "parting_C1–C2_Å": 2.23, "bonded": "C to 2 Sc and 1 Si (×2); C to 1 Sc (×2)"}, "after": {"eV_against_the_top_on_the_structures_mesh": -0.45, "parting_C1–C2_Å": 3.1, "bonded": "C to 2 Sc and 2 Si (×2); C to 1 Sc (×2)"}}, "at_the_top": {"bonds_to_the_slab_Å": {"C1–Si(s)": [2.0], "C1–Sc(s)": [2.18, 2.5], "C2–Si(s)": [2.0], "C2–Sc(s)": [2.18, 2.5], "C3–Sc(s)": [2.4], "C7–Sc(s)": [2.4]}, "own_bonds_Å": {"C2–C3": 1.43, "C3–H4": 1.1, "C3–C5": 1.41, "C5–H6": 1.09, "C1–C7": 1.43, "C5–C7": 1.41, "C7–H8": 1.1}, "bader_charge_e": -2.51, "bader_charges_e": {"C1": -1.03, "C2": -1.03, "C3": -0.21, "H4": 0.01, "C5": -0.08, "H6": 0.02, "C7": -0.21, "H8": 0.01}, "work_function_eV": {"clean": 2.93, "with_it": 3.26}, "d_band_centre_of_the_bonded_atoms_when_clean_eV": 1.38, "largest_move_of_a_slab_atom_Å": 0.11, "wavenumbers_cm-1": "395i 137 174 233 304 324 365 437 522 567 663 683 796 850 1019 1052 1117 1128 1303 1360 1389 2964 2965 3065", "structure_Å": "C1 0.00 0.00 1.19; C2 -1.51 -1.64 1.19; C3 -0.78 -2.42 2.14; H4 -1.28 -3.22 2.71; C5 0.48 -1.96 2.59; H6 1.05 -2.49 3.35; C7 0.83 -0.66 2.14; H8 1.59 -0.10 2.72; Si(s) -0.62 -0.95 -0.46; Sc(s) -0.79 1.70 0.08; Sc(s) 2.04 -0.94 0.09; Sc(s) -3.27 -0.99 0.08; Sc(s) -0.41 -3.59 0.09"}}, "run_times": ["a search for a fragment's poses with the learned potential PET-MAD (72 atoms): 543 s on 16 vCPUs (Intel Xeon).", "a search for a step's saddles with the learned potential PET-MAD (72 atoms): 266 s on 16 vCPUs (AMD EPYC).", "rev-vdW-DF2 search for a saddle and its ends in our DFT code, with the learned potential PET-MAD choosing the steps (72 atoms): 443 s on 16 vCPUs (Intel Xeon).", "rev-vdW-DF2 relaxation of a slab in our DFT code (64 atoms): 66 s on 16 vCPUs (Intel Xeon).", "rev-vdW-DF2 single point on a slab in our DFT code, with a search for lower electronic states, 3 runs (64 to 72 atoms): 26 to 251 s each on 16 vCPUs (AMD EPYC, Intel Xeon).", "r²SCAN+rVV10 single point on a slab in our DFT code, with a search for lower electronic states, 2 runs (64 to 72 atoms): 99 to 207 s each on 16 vCPUs (AMD EPYC, Intel Xeon).", "optB88-vdW single point on a slab in our DFT code, with a search for lower electronic states, 2 runs (64 to 72 atoms): 34 to 107 s each on 16 vCPUs (AMD EPYC, Intel Xeon).", "RPBE single point on a slab in our DFT code, with a search for lower electronic states, 2 runs (64 to 72 atoms): 48 to 51 s each on 16 vCPUs (Intel Xeon).", "searches for saddles and their ends with a learned potential, and not DFT (72 atoms): 23 s on one shared H100.", "rev-vdW-DF2 force constants of an adsorbate by finite differences in our DFT code, 2 runs (72 atoms): 359 to 414 s each on 16 vCPUs (AMD EPYC, Intel Xeon)."]}